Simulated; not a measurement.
{"material": "amorphous C₇₀B₃₀ at 2.254 g/cm³", "nominal_atomic_percent": {"B": 30.0, "C": 70.0}, "how_its_cells_were_made": "Learned potentials (NEPs) cooled 6 melts of about 100 atoms (starting temperature 4000 to 4200 K) at 35 to 37 K/ps, at the stated density. Of several coolings of each, the amorphous one of lowest energy was annealed by the learned potential PET-MAD. The amorphous ones were 2 from NEP89. VASP, in r²SCAN+rVV10 without spin, then relaxed each glass's atoms at 0 K. Springs hindered gas molecules from forming while it was hot. The density is an input. So fast a quench leaves far more dangling bonds than a real film has, and the composition may really crystallise or unmix.", "cell": "Number 2 of 2. One cell's values scatter about the glass's.", "atoms_in_the_cell": {"B": 30, "C": 70}, "structure": {"method": "A learned potential's quench, last relaxed in r²SCAN+rVV10 by our DFT code.", "cubic_cell_side_angstrom": 9.503, "positions_angstrom": {"B": [[8.65, 8.21, 2.43], [7.29, 6.75, 4.49], [0.26, 2.46, 2.53], [5.4, 4.75, 7.68], [7.03, 4.42, 4.72], [3.34, 5.19, 5.64], [0.03, 0.85, 1.5], [1.0, 8.81, 4.84], [6.91, 8.5, 5.84], [1.61, 5.46, 2.96], [0.73, 2.58, 9.42], [0.06, 5.54, 1.54], [0.15, 5.85, 8.25], [3.07, 1.85, 8.21], [8.08, 3.04, 2.58], [2.66, 4.24, 3.37], [2.34, 6.52, 9.43], [2.47, 3.61, 5.77], [2.59, 1.69, 1.5], [5.99, 3.67, 1.2], [7.48, 9.4, 9.11], [9.5, 7.89, 0.4], [8.61, 4.28, 8.27], [1.99, 8.62, 1.82], [7.33, 1.28, 6.06], [8.4, 2.41, 5.03], [7.26, 5.63, 2.37], [4.55, 3.18, 4.45], [5.96, 2.11, 8.39], [1.74, 5.8, 1.27]], "C": [[6.45, 5.57, 3.8], [5.47, 1.09, 1.9], [7.43, 3.05, 4.05], [3.68, 0.5, 8.23], [8.72, 7.08, 3.77], [8.06, 1.54, 1.71], [1.18, 3.37, 6.8], [2.64, 6.53, 5.04], [4.84, 0.66, 5.46], [5.1, 5.38, 3.31], [3.0, 0.31, 1.91], [8.25, 2.43, 6.63], [3.06, 7.53, 8.61], [7.37, 4.23, 1.66], [1.82, 2.76, 8.2], [0.28, 1.67, 5.07], [4.58, 7.78, 5.61], [4.52, 1.58, 8.28], [2.61, 7.15, 1.68], [4.38, 0.1, 2.05], [1.11, 2.01, 1.27], [7.17, 1.29, 8.92], [4.79, 8.26, 2.13], [8.79, 3.27, 9.49], [0.83, 4.6, 7.72], [5.97, 2.66, 4.53], [8.69, 4.2, 1.14], [7.56, 5.94, 6.66], [5.12, 2.4, 1.48], [6.15, 7.93, 2.1], [6.35, 6.44, 0.05], [0.41, 8.84, 1.6], [4.12, 4.52, 3.83], [0.66, 6.48, 0.13], [3.99, 7.1, 1.92], [2.16, 2.95, 4.09], [5.5, 5.42, 9.12], [0.13, 2.46, 6.31], [6.26, 3.47, 7.81], [8.66, 6.29, 2.57], [2.51, 4.79, 0.19], [1.8, 4.15, 8.67], [3.72, 2.75, 1.24], [4.68, 5.49, 6.5], [2.57, 9.14, 5.05], [6.86, 0.67, 2.06], [8.19, 6.04, 7.97], [1.52, 6.44, 4.16], [8.04, 0.03, 5.63], [3.26, 2.34, 4.97], [7.42, 4.69, 6.15], [7.2, 8.82, 2.29], [5.3, 6.64, 6.05], [7.62, 3.65, 7.19], [5.93, 1.62, 5.46], [8.0, 2.04, 0.28], [4.89, 4.81, 0.84], [3.21, 7.85, 5.28], [3.45, 0.85, 5.17], [9.35, 0.24, 5.18], [6.25, 6.58, 1.55], [0.98, 2.25, 3.93], [7.48, 6.93, 8.88], [4.93, 5.95, 1.91], [3.47, 8.65, 8.33], [3.63, 4.06, 0.77], [5.4, 8.9, 5.66], [0.54, 7.43, 4.34], [6.78, 6.99, 6.02], [8.14, 8.14, 9.19]]}}, "density": {"method": "It's an input.", "g_per_cm3": 2.25}, "pressure": {"method": "The static pressure at that density, in r²SCAN+rVV10 by our DFT code.", "known_error": "It was within 1.5 GPa of VASP's in 19 films. It depends on the quench, and isn't a prediction of a deposited film's stress.", "gpa": 1.3}, "thermal_conductivity": {"method": "Calculated by the harmonic theory of Allen and Feldman, in r²SCAN+rVV10 without spin, by our plane-wave PAW DFT code. That relaxed the cell's atoms again at its volume, to 0.003 eV/Å, and found its force constants by perturbation theory, at 500 eV and the k-point (¼, ¼, ¼). They were interpolated to 4×4×4 wavevectors. The long-ranged forces of the Born charges are left out in this cell, where the filled and empty levels at that k-point, which may be a defect's, lie within 0.5 eV, and the levels there are smeared by 0.05 eV. A mode's diffusivity sums its couplings to the others by the heat flux, and we gave that sum's delta function a Gaussian's standard deviation of 2.4 meV, which is four spacings of the lower half of the modes. The modes have Bose–Einstein statistics, and the structure is frozen at every temperature. Anharmonicity, the long free paths of sound waves, any electrons' heat and a film's interfaces are left out.", "known_error": "It failed its check, and can read far too low. For 17 films of silicon nitride, silicon and carbon at room temperature, it gave a median 0.7 of the measured value, and 0.4 to 1.0 for eight in ten. It told them apart no better than one constant does. Hydrogenated silicon came out at a third of the measured value, and a bulk diamond-like carbon at under a tenth. Three carbon films read 0.8 to 1.5 at room temperature, and 0.4 to 0.9 at 100 K.", "cautions": ["Some of these results are doubtful; see the notes after them."], "at_300_k_w_per_m_k": 1.83, "along_x_y_and_z_at_300_k_w_per_m_k": [2.35, 2.21, 0.94], "by_temperature_w_per_m_k": {"100 K": 0.475, "150 K": 0.858, "200 K": 1.23, "250 K": 1.56, "300 K": 1.83, "400 K": 2.23, "500 K": 2.48, "600 K": 2.65}, "notes_on_the_results": {"cautions": ["In this cell, halving or doubling the Gaussian changes the value at 100 K by 20%."]}}, "notes_on_the_results": {"remarks": ["4 of the 6 melts ended with crystallites or stacked layers, and are left out."]}, "run_times": ["r²SCAN+rVV10 relaxation, perturbation theory and Allen–Feldman sums in our DFT code (100 atoms): 306 s on 16 vCPUs (AMD EPYC)."]}